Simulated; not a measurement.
{"formula": "CoSbS", "space_group": "Pbca", "property": "lattice thermal conductivity", "of": {"temperature_K": 300}, "method": {"name": "the phonons' Boltzmann equation with three-phonon, four-phonon and isotope scattering, and wave-like tunnelling between branches, on forces from r²SCAN", "program": "The DFT code, phono3py 4.13 and FourPhonon 1.3, with our own scripts for the force constants", "known_error": "In our test of r²SCAN near 300 K on 44 crystals that are bonded in three dimensions, it lay typically 13% above single crystals' measured values and 50% above polycrystals', and one in ten was off by a factor of 2."}, "notes": ["The conductivity is a mean over directions, for the perfect lattice as it is at 0 K, whether or not that survives to this temperature.", "The force constants were fitted to the forces in 58 randomly displaced supercells, with Born charges found by perturbation theory with r²SCAN.", "The strongest bonds set the cubic forces' share, which says little of a loosely held atom.", "The carriers' medians are weighted by the heat that each mode carries, and that of the free path needn't be the product of the other two. These medians follow whichever modes still carry the heat, so more scattering can raise them.", "Branches are counted from the lowest at each wavevector.", "The phonons' mesh has 315 wavevectors, and a listed mode's share of the heat is that of all its equivalent wavevectors together. The modes nearest Γ also stand for the longer waves that the mesh misses, so their shares, and those of the lowest frequencies, depend on the mesh.", "Tunnelling between branches is in the conductivity, and is left out of the shares of the heat and of the medians.", "The grains' walls are taken to scatter every phonon. The values by axis within one grain include tunnelling.", "The crystal is taken as perfectly ordered, and any mixing of its elements on one kind of site, as in a solid solution, would usually lower the conductivity, and greatly if their masses differ widely.", "Wavevectors q are in the reciprocal axes of the conventional cell.", "The values leave out spin–orbit coupling."], "caution": "The crystal's structure or ground state is in some doubt; see the notes after the results.", "values": {"conductivity_W_per_m_K": 15, "conductivity_by_axis_W_per_m_K": {"a": 16, "b": 17, "c": 13}, "isotopically_pure_conductivity_W_per_m_K": 15, "conductivity_in_100_nm_grains_W_per_m_K": 7.4, "conductivity_by_axis_within_one_100_nm_grain_W_per_m_K": {"a": 7.8, "b": 8.8, "c": 5.7}, "frequency_below_which_heat_is_carried_in_100_nm_grains_cm-1": {"50%": 86, "90%": 159}, "percent_of_heat_by_the_lowest_three_branches_in_100_nm_grains": 53, "lattice_thermal_diffusivity_mm2_per_s": 6.9, "isochoric_heat_capacity_MJ_per_m3_K": 2.21, "heat_carriers": {"median_free_path_nm": 110, "median_speed_km_per_s": 3.1, "median_lifetime_ps": 33, "percent_of_heat_capacity_that_carries_half_the_heat": 1.1}, "frequency_below_which_heat_is_carried_cm-1": {"50%": 67, "90%": 132}, "percent_of_heat_by_frequency_cm-1": {"0 to 20": 3, "20 to 40": 15, "40 to 60": 24, "60 to 80": 20, "80 to 100": 18, "100 to 120": 8, "120 to 140": 3, "140 to 160": 4, "160 to 180": 1, "over 180": 4}, "percent_of_heat_by_branch": {"1": 27, "2": 20, "3": 22, "4": 7, "5": 7, "6": 2, "7 to 72": 14}, "modes_that_carry_the_most_heat": [{"branch": 3, "at": "q = (1/9, 1/7, 1/5)", "equivalent_wavevectors": 8, "frequency_cm-1": 66, "speed_km_per_s": 5.3, "lifetime_ps": 40, "percent_of_heat": 2.8}, {"branch": 3, "at": "q = (0, 1/7, 1/5)", "equivalent_wavevectors": 4, "frequency_cm-1": 56, "speed_km_per_s": 5.5, "lifetime_ps": 55, "percent_of_heat": 2.5}, {"branch": 3, "at": "q = (1/9, 0, 0)", "equivalent_wavevectors": 2, "frequency_cm-1": 39, "speed_km_per_s": 6.0, "lifetime_ps": 92, "percent_of_heat": 2.5}, {"branch": 3, "at": "q = (1/9, 0, 1/5)", "equivalent_wavevectors": 4, "frequency_cm-1": 50, "speed_km_per_s": 5.6, "lifetime_ps": 62, "percent_of_heat": 2.4}, {"branch": 1, "at": "q = (0, 0, 1/5)", "equivalent_wavevectors": 2, "frequency_cm-1": 18, "speed_km_per_s": 3.1, "lifetime_ps": 330, "percent_of_heat": 2.1}, {"branch": 3, "at": "q = (1/9, 1/7, 0)", "equivalent_wavevectors": 4, "frequency_cm-1": 59, "speed_km_per_s": 5.5, "lifetime_ps": 44, "percent_of_heat": 1.9}, {"branch": 3, "at": "q = (0, 1/7, 0)", "equivalent_wavevectors": 2, "frequency_cm-1": 49, "speed_km_per_s": 5.9, "lifetime_ps": 46, "percent_of_heat": 1.6}, {"branch": 3, "at": "q = (0, 0, 1/5)", "equivalent_wavevectors": 2, "frequency_cm-1": 35, "speed_km_per_s": 6.0, "lifetime_ps": 68, "percent_of_heat": 1.6}], "heat_capacity_weighted_anharmonic_linewidth_percent_of_frequency": 0.37, "cubic_forces_at_classical_thermal_displacements_percent_of_harmonic": 13, "four_phonon_percent_of_heat_carrying_phonons_scattering": 2, "tunnelling_percent_of_conductivity": 1}, "measured": ["Measured: thermal conductivity 7.86 W/(m K) (polycrystal, 98% dense, 300 K, laser flash with DSC heat capacity)."], "structure": {"cell": {"a": 5.822, "b": 5.947, "c": 11.643}, "sites": [["Co", "8c", 0.0138, 0.166, 0.1155], ["Sb", "8c", 0.1195, 0.0499, 0.3201], ["S", "8c", 0.1319, 0.6883, 0.5652]], "relaxed_in": "r²SCAN", "starting_structure": "a measured one from the Crystallography Open Database"}, "ground_state": {"method": "r²SCAN", "program": "dft", "energy_above_hull_meV_per_atom": 0, "magnetic_order": "none"}, "notes_on_the_results": {"notes": ["The conductivity would be 2% higher without four-phonon scattering, and unchanged in the relaxation-time approximation.", "Our own correction for the longest sound waves, which phono3py's mesh samples poorly, gives 12% of the conductivity.", "By the fitted force constants, the lowest optical mode at Γ is 75 cm⁻¹, moving the atoms mostly along b, with 74% of its kinetic energy on Sb and 18% on Co; and the lowest mode of the waves that double the cell, at q = (0, 0, 1/2), is 44 cm⁻¹, moving the atoms mostly along b, with 61% of its kinetic energy on Sb, 25% on Co and 14% on S. A mode can be low because its atoms are heavy, so these shares needn't show which atom is held most loosely.", "A separate calculation of its harmonic spectrum, by frozen waves, found no imaginary mode at its own wavevectors.", "The remaining notes are on the crystal's structure and ground state.", "Without spin–orbit coupling, a narrow gap in r²SCAN of a compound of Sb, Te, Hg or Tl can be too wide as well as too narrow."]}, "run_times": {"this_property": ["Drawing of randomly displaced supercells: 3 s on 4 vCPUs (AMD EPYC).", "r²SCAN single point, 62 runs: from 16 s (96 atoms, 4 k-points) to 84 s (120 atoms, 2×2×2 k-mesh) on 16 vCPUs (AMD EPYC), summing to 38 min.", "r²SCAN DFPT permittivity and Born charges with their ground state (24 atoms, 100 k-points, further k-points of its own for the field's response): 2.0 min on 16 vCPUs (AMD EPYC).", "phono3py and FourPhonon, phonon Boltzmann transport with three-phonon scattering and randomly sampled four-phonon processes, after a fit of force constants to given forces (24 atoms, 315 three-phonon q-points): 4.7 min on 16 vCPUs (AMD EPYC).", "Together these used 12 vCPU-hours."]}}